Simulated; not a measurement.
{"formula": "CoPO4", "space_group": "Pnma", "property": "infrared spectrum", "method": {"name": "r²SCAN+U (U = 2.3 eV on Co), from the harmonic vibrations at Γ and the Born charges, with those charges from Berry phases, and with the electronic permittivity in HSE06", "program": "dft", "known_error": "In our tests of r²SCAN on 200 measured infrared and Raman lines of 41 crystals, half of the frequencies were within 1.6% and nine in ten within 7%, soft ones worst, but no intensity was compared with a measurement; none of those tests was on a magnet."}, "notes": ["In our tests HSE06's electronic permittivity was 5% below the measured one in MnO, and 7 to 25% below PBEsol+U's in four oxides.", "By symmetry, the optical modes are 11Ag + 7B1g + 11B2g + 7B3g, seen in Raman spectra alone; 10B1u + 6B2u + 10B3u, seen in infrared spectra alone; and 7Au, seen in neither.", "Only a few kinds of bond are examined in naming a mode's motion, so it may also stretch others.", "The lines are at their harmonic, transverse frequencies. Stability away from Γ wasn't calculated. Intensities are areas, averaged over directions and for a mole of the formula as it's written. A relative one has the largest as 100, and is null where symmetry forbids the line. Brackets give the direction of the field that is absorbed. Only the main shares of the kinetic energy are given.", "The remaining notes are on the crystal's structure and ground state.", "In our tests on oxides, the gap in r²SCAN with a U missed measured ones by 0.5 eV on average, and was about as often too wide as too narrow.", "r²SCAN+U can choose the wrong magnetic order, or give one to a crystal that really has none."], "values": {"infrared_active_lines": 26, "strongest_line_cm-1": 977, "its_intensity_km_per_mol": 1967, "total_intensity_km_per_mol": 8016, "highest_polar_longitudinal_frequency_cm-1": 1225, "lines": [{"frequency_cm-1": 75, "symmetry": "Ag", "relative_intensity": null, "raman_active": true, "kinetic_energy": "O 42%, Co 38%, P 19%"}, {"frequency_cm-1": 98, "symmetry": "B3g", "relative_intensity": null, "raman_active": true, "kinetic_energy": "Co 71%, O 22%"}, {"frequency_cm-1": 150, "symmetry": "B2g", "relative_intensity": null, "raman_active": true, "kinetic_energy": "Co 47%, O 29%, P 24%"}, {"frequency_cm-1": 155, "symmetry": "Ag", "relative_intensity": null, "raman_active": true, "kinetic_energy": "Co 64%, O 19%, P 17%"}, {"frequency_cm-1": 161, "symmetry": "Au", "relative_intensity": null, "raman_active": false, "kinetic_energy": "Co 44%, O 31%, P 25%"}, {"frequency_cm-1": 162, "symmetry": "B3u (∥ a)", "relative_intensity": 1, "raman_active": false, "kinetic_energy": "O 45%, P 32%, Co 24%", "motion": "shifts PO₄ groups"}, {"frequency_cm-1": 167, "symmetry": "B3g", "relative_intensity": null, "raman_active": true, "kinetic_energy": "O 93%", "motion": "turns PO₄ groups"}, {"frequency_cm-1": 174, "symmetry": "B2u (∥ b)", "relative_intensity": 16, "raman_active": false, "kinetic_energy": "Co 60%, O 31%"}, {"frequency_cm-1": 175, "symmetry": "B1g", "relative_intensity": null, "raman_active": true, "kinetic_energy": "O 94%", "motion": "turns PO₄ groups"}, {"frequency_cm-1": 185, "symmetry": "B1g", "relative_intensity": null, "raman_active": true, "kinetic_energy": "Co 77%"}, {"frequency_cm-1": 188, "symmetry": "B1u (∥ c)", "relative_intensity": 3, "raman_active": false, "kinetic_energy": "Co 59%, O 41%"}, {"frequency_cm-1": 193, "symmetry": "Au", "relative_intensity": null, "raman_active": false, "kinetic_energy": "O 66%, Co 26%"}, {"frequency_cm-1": 197, "symmetry": "B2g", "relative_intensity": null, "raman_active": true, "kinetic_energy": "O 58%, Co 32%"}, {"frequency_cm-1": 215, "symmetry": "B3g", "relative_intensity": null, "raman_active": true, "kinetic_energy": "O 54%, Co 23%, P 23%", "motion": "shifts PO₄ groups"}, {"frequency_cm-1": 230, "symmetry": "Au", "relative_intensity": null, "raman_active": false, "kinetic_energy": "O 76%, Co 23%", "motion": "turns PO₄ groups"}, {"frequency_cm-1": 231, "symmetry": "B1g", "relative_intensity": null, "raman_active": true, "kinetic_energy": "O 65%, P 24%", "motion": "shifts PO₄ groups"}, {"frequency_cm-1": 233, "symmetry": "B2g", "relative_intensity": null, "raman_active": true, "kinetic_energy": "O 63%, Co 28%"}, {"frequency_cm-1": 240, "symmetry": "B1u (∥ c)", "relative_intensity": 9, "raman_active": false, "kinetic_energy": "O 47%, Co 45%"}, {"frequency_cm-1": 241, "symmetry": "B3u (∥ a)", "relative_intensity": 0, "raman_active": false, "kinetic_energy": "Co 67%, O 31%"}, {"frequency_cm-1": 245, "symmetry": "Ag", "relative_intensity": null, "raman_active": true, "kinetic_energy": "Co 50%, O 46%"}, {"frequency_cm-1": 267, "symmetry": "B2u (∥ b)", "relative_intensity": 0, "raman_active": false, "kinetic_energy": "O 97%", "motion": "turns PO₄ groups"}, {"frequency_cm-1": 301, "symmetry": "B1g", "relative_intensity": null, "raman_active": true, "kinetic_energy": "O 96%", "motion": "turns PO₄ groups"}, {"frequency_cm-1": 304, "symmetry": "B1u (∥ c)", "relative_intensity": 2, "raman_active": false, "kinetic_energy": "O 61%, P 33%", "motion": "shifts PO₄ groups"}, {"frequency_cm-1": 305, "symmetry": "Au", "relative_intensity": null, "raman_active": false, "kinetic_energy": "O 95%", "motion": "turns PO₄ groups"}, {"frequency_cm-1": 306, "symmetry": "Ag", "relative_intensity": null, "raman_active": true, "kinetic_energy": "O 59%, Co 30%"}, {"frequency_cm-1": 306, "symmetry": "B2u (∥ b)", "relative_intensity": 1, "raman_active": false, "kinetic_energy": "O 98%", "motion": "turns PO₄ groups"}, {"frequency_cm-1": 311, "symmetry": "B3g", "relative_intensity": null, "raman_active": true, "kinetic_energy": "O 92%", "motion": "turns PO₄ groups"}, {"frequency_cm-1": 313, "symmetry": "B3u (∥ a)", "relative_intensity": 18, "raman_active": false, "kinetic_energy": "O 92%", "motion": "turns PO₄ groups"}, {"frequency_cm-1": 323, "symmetry": "Ag", "relative_intensity": null, "raman_active": true, "kinetic_energy": "O 86%"}, {"frequency_cm-1": 331, "symmetry": "B3u (∥ a)", "relative_intensity": 35, "raman_active": false, "kinetic_energy": "O 52%, Co 46%"}, {"frequency_cm-1": 339, "symmetry": "B2g", "relative_intensity": null, "raman_active": true, "kinetic_energy": "Co 45%, O 33%, P 22%"}, {"frequency_cm-1": 368, "symmetry": "B3g", "relative_intensity": null, "raman_active": true, "kinetic_energy": "O 100%", "motion": "bends PO₄ groups"}, {"frequency_cm-1": 377, "symmetry": "B2g", "relative_intensity": null, "raman_active": true, "kinetic_energy": "O 65%, Co 29%"}, {"frequency_cm-1": 386, "symmetry": "B1u (∥ c)", "relative_intensity": 13, "raman_active": false, "kinetic_energy": "O 56%, Co 43%"}, {"frequency_cm-1": 387, "symmetry": "B1g", "relative_intensity": null, "raman_active": true, "kinetic_energy": "O 95%", "motion": "bends PO₄ groups"}, {"frequency_cm-1": 388, "symmetry": "B2u (∥ b)", "relative_intensity": 0, "raman_active": false, "kinetic_energy": "O 97%", "motion": "bends PO₄ groups"}, {"frequency_cm-1": 415, "symmetry": "Au", "relative_intensity": null, "raman_active": false, "kinetic_energy": "O 95%", "motion": "bends PO₄ groups"}, {"frequency_cm-1": 453, "symmetry": "Ag", "relative_intensity": null, "raman_active": true, "kinetic_energy": "O 94%", "motion": "bends PO₄ groups"}, {"frequency_cm-1": 468, "symmetry": "B2g", "relative_intensity": null, "raman_active": true, "kinetic_energy": "O 98%", "motion": "bends PO₄ groups"}, {"frequency_cm-1": 491, "symmetry": "B3u (∥ a)", "relative_intensity": 6, "raman_active": false, "kinetic_energy": "O 88%", "motion": "bends PO₄ groups"}, {"frequency_cm-1": 491, "symmetry": "Au", "relative_intensity": null, "raman_active": false, "kinetic_energy": "O 78%, P 19%", "motion": "bends PO₄ groups"}, {"frequency_cm-1": 498, "symmetry": "B1u (∥ c)", "relative_intensity": 11, "raman_active": false, "kinetic_energy": "O 96%", "motion": "bends PO₄ groups"}, {"frequency_cm-1": 500, "symmetry": "B2u (∥ b)", "relative_intensity": 10, "raman_active": false, "kinetic_energy": "O 73%, P 27%", "motion": "bends PO₄ groups"}, {"frequency_cm-1": 545, "symmetry": "B1g", "relative_intensity": null, "raman_active": true, "kinetic_energy": "O 83%", "motion": "bends PO₄ groups"}, {"frequency_cm-1": 551, "symmetry": "B3g", "relative_intensity": null, "raman_active": true, "kinetic_energy": "O 80%, P 20%", "motion": "bends PO₄ groups"}, {"frequency_cm-1": 563, "symmetry": "B1u (∥ c)", "relative_intensity": 2, "raman_active": false, "kinetic_energy": "O 70%, P 27%", "motion": "bends PO₄ groups"}, {"frequency_cm-1": 579, "symmetry": "Ag", "relative_intensity": null, "raman_active": true, "kinetic_energy": "O 63%, P 30%", "motion": "bends PO₄ groups"}, {"frequency_cm-1": 582, "symmetry": "B2g", "relative_intensity": null, "raman_active": true, "kinetic_energy": "O 66%, P 27%", "motion": "bends PO₄ groups"}, {"frequency_cm-1": 589, "symmetry": "B3u (∥ a)", "relative_intensity": 1, "raman_active": false, "kinetic_energy": "O 65%, P 28%", "motion": "bends PO₄ groups"}, {"frequency_cm-1": 615, "symmetry": "B1u (∥ c)", "relative_intensity": 11, "raman_active": false, "kinetic_energy": "O 65%, P 31%", "motion": "bends PO₄ groups"}, {"frequency_cm-1": 629, "symmetry": "Ag", "relative_intensity": null, "raman_active": true, "kinetic_energy": "O 65%, P 30%", "motion": "bends PO₄ groups"}, {"frequency_cm-1": 648, "symmetry": "B3u (∥ a)", "relative_intensity": 7, "raman_active": false, "kinetic_energy": "O 59%, P 31%", "motion": "bends PO₄ groups"}, {"frequency_cm-1": 656, "symmetry": "B2g", "relative_intensity": null, "raman_active": true, "kinetic_energy": "O 64%, P 28%", "motion": "bends PO₄ groups"}, {"frequency_cm-1": 946, "symmetry": "B2u (∥ b)", "relative_intensity": 38, "raman_active": false, "kinetic_energy": "O 62%, P 38%", "motion": "stretches P–O antisymmetrically"}, {"frequency_cm-1": 951, "symmetry": "B3u (∥ a)", "relative_intensity": 32, "raman_active": false, "kinetic_energy": "O 89%", "motion": "stretches P–O"}, {"frequency_cm-1": 955, "symmetry": "B3g", "relative_intensity": null, "raman_active": true, "kinetic_energy": "O 60%, P 40%", "motion": "stretches P–O antisymmetrically"}, {"frequency_cm-1": 958, "symmetry": "Au", "relative_intensity": null, "raman_active": false, "kinetic_energy": "O 60%, P 39%", "motion": "stretches P–O antisymmetrically"}, {"frequency_cm-1": 961, "symmetry": "B1u (∥ c)", "relative_intensity": 7, "raman_active": false, "kinetic_energy": "O 86%", "motion": "stretches P–O"}, {"frequency_cm-1": 963, "symmetry": "Ag", "relative_intensity": null, "raman_active": true, "kinetic_energy": "O 85%, P 15%", "motion": "stretches P–O"}, {"frequency_cm-1": 967, "symmetry": "B2g", "relative_intensity": null, "raman_active": true, "kinetic_energy": "O 84%", "motion": "stretches P–O"}, {"frequency_cm-1": 967, "symmetry": "B1g", "relative_intensity": null, "raman_active": true, "kinetic_energy": "O 58%, P 41%", "motion": "stretches P–O antisymmetrically"}, {"frequency_cm-1": 974, "symmetry": "Ag", "relative_intensity": null, "raman_active": true, "kinetic_energy": "O 65%, P 35%", "motion": "stretches P–O antisymmetrically"}, {"frequency_cm-1": 977, "symmetry": "B3u (∥ a)", "relative_intensity": 100, "raman_active": false, "kinetic_energy": "O 68%, P 32%", "motion": "stretches P–O antisymmetrically"}, {"frequency_cm-1": 1020, "symmetry": "B1u (∥ c)", "relative_intensity": 68, "raman_active": false, "kinetic_energy": "O 74%, P 25%", "motion": "stretches P–O antisymmetrically"}, {"frequency_cm-1": 1033, "symmetry": "Ag", "relative_intensity": null, "raman_active": true, "kinetic_energy": "O 76%, P 24%", "motion": "stretches P–O antisymmetrically"}, {"frequency_cm-1": 1035, "symmetry": "B2g", "relative_intensity": null, "raman_active": true, "kinetic_energy": "O 73%, P 26%", "motion": "stretches P–O antisymmetrically"}, {"frequency_cm-1": 1062, "symmetry": "B2g", "relative_intensity": null, "raman_active": true, "kinetic_energy": "O 67%, P 33%", "motion": "stretches P–O antisymmetrically"}, {"frequency_cm-1": 1067, "symmetry": "B3u (∥ a)", "relative_intensity": 15, "raman_active": false, "kinetic_energy": "O 69%, P 30%", "motion": "stretches P–O antisymmetrically"}, {"frequency_cm-1": 1169, "symmetry": "B1u (∥ c)", "relative_intensity": 0, "raman_active": false, "kinetic_energy": "O 61%, P 39%", "motion": "stretches P–O antisymmetrically"}]}, "structure": {"cell": {"a": 9.592, "b": 5.819, "c": 4.8}, "sites": [["Co", "4c", 0.2312, 0.25, 0.0508], ["P", "4c", 0.4079, 0.25, 0.6133], ["O", "4c", 0.066, 0.25, 0.8465], ["O", "4c", 0.3781, 0.25, 0.301], ["O", "8d", 0.161, 0.5434, 0.2651]], "relaxed_in": "r²SCAN+U (U = 2.3 eV on Co)", "starting_structure": "a calculated one from the Materials Project"}, "ground_state": {"method": "r²SCAN+U", "program": "dft", "energy_above_hull_meV_per_atom": 53, "magnetic_order": "antiferromagnetic", "kind_of_order_is_decided_in_this_method": false}, "notes_on_the_results": {"notes": ["The Born charges, as means over directions and each element's atoms, are 4.04 for Co, 4.77 for P and −2.20 for O. A line's dipole needn't follow from the mean Born charges, since their principal values run from 3.46 to 5.11 for Co, from 3.18 to 6.41 for P and from −5.01 to −1.01 for O.", "The remaining notes are on the crystal's structure and ground state.", "Another structure of this formula, one from the Materials Project in space group Cmcm, lies 38 meV per atom below the crystal."]}, "run_times": {"this_property": ["r²SCAN+U finite-difference Γ-point phonons with their ground state (24 atoms, 72 k-points, spin-polarised): 43 min on 16 vCPUs (AMD EPYC).", "r²SCAN+U single point with Berry-phase polarisation, 23 runs (24 atoms, 90 k-points, spin-polarised): 66 s to 3.4 min each on 16 vCPUs (AMD EPYC), summing to 52 min.", "HSE06 single point (24 atoms, 18 k-points, spin-polarised): 2.3 min on 16 vCPUs (AMD EPYC).", "HSE06 DFPT permittivity and Born charges with their ground state (24 atoms, 18 k-points, spin-polarised): 18 min on 32 vCPUs (AMD EPYC).", "Together these used 35 vCPU-hours."]}}